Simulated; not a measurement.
{"material": "amorphous Al₀.₆P₀.₄O₁.₁₆N₀.₅ on 4H-SiC", "family": "amorphous insulators on GaN and silicon carbide", "design": {"channel": "4H-SiC", "host": "Al", "guest": "P", "share": 0.4, "nitrogen": 0.3}, "what": "band alignment of amorphous Al₀.₆P₀.₄O₁.₁₆N₀.₅ on 4H-SiC(0001)", "method": "The line-up is the mean of 10 stacks in r²SCAN, and the insulator's edges are the median of 5 vibrating cells in dielectric-dependent PBE0. All were quenched with the learned potential PET-MAD. The channel's edges are HSE06's, with spin–orbit coupling. The code is our DFT code, but for the channel's lattice and spin–orbit shift and the permittivity, which are VASP's. The interfaces are abrupt, with no interlayer. A stack has a gap if r²SCAN gives it over 0.3 eV at its one k-point. The others are averaged in, and the barriers are unsound if they are the majority. The optical permittivity is from r²SCAN in VASP.", "check_against_measurements": {"summary": "Barriers for holes were compared with 18 photoemission values from three groups, mostly of simple oxides on GaN. A change of insulator within one group's values was 0.63 eV off, against 1.03 eV for predicting no change, but among the metal oxides alone it was hardly better than predicting no change. Barriers for electrons failed the same check (1.6 eV off, no better than no change), and oxynitrides, the interface's own dipole and the other properties are unchecked.", "properties": {"barrier for holes": {"bar": "missed, with an error in a change of 0.63 eV, where 0.5 was allowed and predicting no change gives 1.03", "least_change_taken_as_resolved": "0.65 eV"}}, "failed": {"barrier for electrons": "an error in a change of 1.63 eV, against a bar of 0.50 and 1.60 for predicting no change"}}, "known_limit": "Against 12 measured cases on GaN and SiC, ten of this method's conduction edges were within about 0.8 eV, as often high as low. MgO's was about 3 eV too low, and that of an oxide of Al and Ti 1.5 eV too high. So a change in the barrier for electrons between insulators was no better than predicting none.", "caveats": ["By our own rule, a cell is partly crystallised if its cations' strongest Bragg peak is over half a perfect crystal's. Glassy ones have 0.15 to 0.4 of it, and some lie between.", "The hybrid's gaps of these glasses can miss those of real films by about 2 eV either way. Silica's is 9.9 eV against a measured 8.9 (Afanas'ev and Stesmans, 2000), and MgO's barriers on GaN are 2.3 eV for holes and 0.1 for electrons, against a measured 1.2 and 2.8 (Supardan and colleagues, 2019)."], "against_photoemission": "This very pair wasn't compared. In the check's Al₂O₃ on 4H-SiC, the insulator's conduction edge over the channel's valence edge is 0.82 eV below one group's measured value, and the barrier for holes is 0.71 eV above one group's measured value. Nitrogen moves the valence edge, and this design may miss by another amount.", "percent_of_stacks_with_a_gap": 50.0, "channel_gap_ev": 3.137, "values": {"electron_barrier_ev": 1.893, "hole_barrier_ev": 1.714, "insulator_gap_ev": 6.744, "density_g_cm3": 2.573, "optical_permittivity": 2.698}, "standard_errors_of_sampling": {"electron_barrier_ev": 0.195, "hole_barrier_ev": 0.2, "insulator_gap_ev": 0.226, "density_g_cm3": 0.059, "optical_permittivity": 0.042}, "partly_crystallised_but_counted_with_the_rest": {"stacks": "0 of 10", "cells_of_the_glass": "0 of 5"}, "definitions": "The barrier for holes is the channel's valence edge less the insulator's, and that for electrons is the insulator's conduction edge less the channel's. By our own rule, the glass's valence edge passes over one filled level for every 20 anions, which in oxides usually puts it 0.2 to 0.7 eV under the highest, and with nitrogen can put it further. Its conduction edge passes over up to as many empty levels that are spread over fewer than ten atoms.", "run_times": ["r²SCAN and HSE06 on the channel's crystal in our DFT code (8 atoms): 8 s on 16 vCPUs (Intel Xeon).", "melt, quench and vibrations of the glass with PET-MAD, 6 runs (119 atoms): 1,850 to 2,402 s each on 4 vCPUs (AMD EPYC).", "r²SCAN relaxation of the glass in our DFT code, with no result: 1,349 s on 16 vCPUs (Intel Xeon).", "r²SCAN relaxation of the glass in our DFT code, 5 runs (119 atoms): 199 to 255 s each on 16 vCPUs (AMD EPYC, Intel Xeon).", "levels of the glass in our DFT code, once with HSE06 and twice with dielectric-dependent PBE0, 5 runs (119 atoms): 127 to 495 s each on 16 vCPUs (AMD EPYC, Intel Xeon).", "melt and quench of the insulator on the channel with PET-MAD, 10 runs (298 atoms): 1,329 to 3,364 s each on 16 vCPUs (AMD EPYC).", "r²SCAN relaxation of the stack in our DFT code, 10 runs (394 atoms): 224 to 762 s each on 16 vCPUs (AMD EPYC, Intel Xeon)."]}